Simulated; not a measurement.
{"series": "Wet etching of Ga(OH)F(H₂O)–OGa(OH)₂(H₂O), with 3 further water molecules", "what_changes": "the etchant", "about": "These values are gathered from the members' own records, and the series may have further members that aren't given here. A pair of members is compared in the methods that have both. The methods disagree on it if two put it in opposite orders, each by more than any stated margin, and it's otherwise too close to tell if one is within that margin. Signs are counted likewise. A percentage is null where the mean size is within the margin. Agreement between methods doesn't show that they're right.", "quantities": [{"quantity": "the free energy of the whole reaction with the neutral reagent, between separate molecules with no explicit water at 25 °C, in kJ/mol", "methods_and_checks": ["Each cluster is a free molecule, whose name gives the bond that breaks after a dash, or as atoms 1 and 2 of its SMILES, and one step's rate isn't a film's etch rate. The functionals' values are def2-TZVPD single points by PySCF 2.15.1, in SMD water unless another continuum is named, on B3LYP-D4's structures, which a learned potential proposed, and with B3LYP-D4's vibrations. Any CCSD(T) is Psi4 1.11's DLPNO, with MP2's correction to the basis limit and ωB97M-V's solvation. The separate reactants are the cluster alone, and the etchant with its waters, each at 1 mol/L but for water, which is pure.", "Against eight measured equilibria, ωB97M-V's net reactions are 28 kJ/mol (109%) too favourable for the four in which HF replaces a borate's OH, and 6 (47%) off on average for the rest.", {"for": ["HF"], "about": "Against the NBS tables (Wagman et al., J. Phys. Chem. Ref. Data 11, Suppl. 2, 1982), ωB97M-V in SMD hydrates a lone HF 14 kJ/mol (43%) too weakly, and a water 4 kJ/mol (16%) too strongly, which by itself makes the side with HF too high."}], "members": [{"member": "water", "note": "The form of [OH][Ga]([OH])(<-[OH2])[O][Ga]([OH])(<-[OH2])[F] that is used has OH(Ga) and OH(Ga)(Ga) in place of the named form's O(Ga)(Ga) and OH₂(Ga), since none was found that is clearly lower by ωB97M-V.", "ωB97M-V": 33.9, "PBE0-D3(BJ)": 39.5, "r²SCAN-D4": 39.3, "LC-ωPBE-D3(BJ)": 37.8, "CCSD(T)": 30.4, "ωB97M-V in C-PCM": 42.1}, {"member": "HF", "note": "The form of [OH][Ga]([OH])(<-[OH2])[O][Ga]([OH])(<-[OH2])[F] that is used has OH(Ga) and OH(Ga)(Ga) in place of the named form's O(Ga)(Ga) and OH₂(Ga), since none was found that is clearly lower by ωB97M-V.", "ωB97M-V": -0.5, "PBE0-D3(BJ)": 5.8, "r²SCAN-D4": 3.1, "LC-ωPBE-D3(BJ)": 2.4, "CCSD(T)": -1.2, "ωB97M-V in C-PCM": 10.5}, {"member": "H₃PO₄", "note": "The form of [OH][Ga]([OH])(<-[OH2])[O][Ga]([OH])(<-[OH2])[F] that is used has OH(Ga) and OH(Ga)(Ga) in place of the named form's O(Ga)(Ga) and OH₂(Ga), since none was found that is clearly lower by ωB97M-V.", "ωB97M-V": 1.9, "PBE0-D3(BJ)": 4.1, "r²SCAN-D4": 5.2, "LC-ωPBE-D3(BJ)": 3.1, "CCSD(T)": -0.5, "ωB97M-V in C-PCM": 5.3}, {"member": "HCl", "note": "The form of [OH][Ga]([OH])(<-[OH2])[O][Ga]([OH])(<-[OH2])[F] that is used has OH(Ga) and OH(Ga)(Ga) in place of the named form's O(Ga)(Ga) and OH₂(Ga), since none was found that is clearly lower by ωB97M-V.", "ωB97M-V": -27.0, "PBE0-D3(BJ)": -25.1, "r²SCAN-D4": -21.8, "LC-ωPBE-D3(BJ)": -22.0, "CCSD(T)": -28.9, "ωB97M-V in C-PCM": -15.5}, {"member": "H₂O₂, keeping its O–O bond", "note": "The form of [OH][Ga]([OH])(<-[OH2])[O][Ga]([OH])(<-[OH2])[F] that is used has OH(Ga) and OH(Ga)(Ga) in place of the named form's O(Ga)(Ga) and OH₂(Ga), since none was found that is clearly lower by ωB97M-V.", "ωB97M-V": 48.0, "PBE0-D3(BJ)": 54.6, "r²SCAN-D4": 50.8, "LC-ωPBE-D3(BJ)": 53.6, "CCSD(T)": 43.6, "ωB97M-V in C-PCM": 56.7}], "agreement": {"margin": 4.0, "all methods": {"on_each_member's_sign": {"agree": 3, "disagree": 0, "too_close_to_tell": 2}, "on_each_pair's_order": {"agree": 9, "disagree": 0, "too_close_to_tell": 1}}, "PBE0-D3(BJ) against ωB97M-V": {"on_each_member's_sign": {"agree": 3, "disagree": 0, "too_close_to_tell": 2}, "on_each_pair's_order": {"agree": 9, "disagree": 0, "too_close_to_tell": 1}, "mean_difference": 4.52, "mean_absolute_difference_as_percent_of_the_mean_size": 20.3, "mean_absolute_difference_in_changes_between_members_as_percent_of_their_mean_size": 7.3}, "r²SCAN-D4 against ωB97M-V": {"on_each_member's_sign": {"agree": 3, "disagree": 0, "too_close_to_tell": 2}, "on_each_pair's_order": {"agree": 9, "disagree": 0, "too_close_to_tell": 1}, "mean_difference": 4.06, "mean_absolute_difference_as_percent_of_the_mean_size": 18.2, "mean_absolute_difference_in_changes_between_members_as_percent_of_their_mean_size": 3.9}, "LC-ωPBE-D3(BJ) against ωB97M-V": {"on_each_member's_sign": {"agree": 3, "disagree": 0, "too_close_to_tell": 2}, "on_each_pair's_order": {"agree": 9, "disagree": 0, "too_close_to_tell": 1}, "mean_difference": 3.72, "mean_absolute_difference_as_percent_of_the_mean_size": 16.7, "mean_absolute_difference_in_changes_between_members_as_percent_of_their_mean_size": 5.9}, "CCSD(T) against ωB97M-V": {"on_each_member's_sign": {"agree": 3, "disagree": 0, "too_close_to_tell": 2}, "on_each_pair's_order": {"agree": 9, "disagree": 0, "too_close_to_tell": 1}, "mean_difference": -2.58, "mean_absolute_difference_as_percent_of_the_mean_size": 11.6, "mean_absolute_difference_in_changes_between_members_as_percent_of_their_mean_size": 4.9}, "ωB97M-V in C-PCM against ωB97M-V": {"on_each_member's_sign": {"agree": 3, "disagree": 0, "too_close_to_tell": 2}, "on_each_pair's_order": {"agree": 9, "disagree": 0, "too_close_to_tell": 1}, "mean_difference": 8.56, "mean_absolute_difference_as_percent_of_the_mean_size": 38.5, "mean_absolute_difference_in_changes_between_members_as_percent_of_their_mean_size": 10.3}}}, {"quantity": "the free-energy barrier at 25 °C, in kJ/mol, as the largest rise from the separate reactants, their complex or an intermediate", "methods_and_checks": ["Each cluster is a free molecule, whose name gives the bond that breaks after a dash, or as atoms 1 and 2 of its SMILES, and one step's rate isn't a film's etch rate. The functionals' values are def2-TZVPD single points by PySCF 2.15.1, in SMD water unless another continuum is named, on B3LYP-D4's structures, which a learned potential proposed, and with B3LYP-D4's vibrations. Any CCSD(T) is Psi4 1.11's DLPNO, with MP2's correction to the basis limit and ωB97M-V's solvation. The separate reactants are the cluster alone, and the etchant with its waters, each at 1 mol/L but for water, which is pure. Every method's barrier is along the path whose top is the lowest found by ωB97M-V, though it may start from a minimum beside that path, and every method's highest free energy is on that same path, which needn't be the lowest by the other methods. These calculations missed their check against measurements. ωB97M-V's barriers are 13 kJ/mol (17%) off on average for molecules in water, and order 49 of 53 clearly different pairs rightly, but its differences are about as far off as the measured ones are large. Against films' etch rates it's 27 kJ/mol (30%) off for Si, Ge and their compounds, and 44 (54%) too low for metals' oxides. It orders only 24 of 35 clear pairs of films rightly, and wrongly makes nitride faster than silica in dilute HF, and Ge slower than Si in H₂O₂.", "A metal starts with at most four neighbours here, fewer than it has in many solids, and so may react far more easily than its film. Its levels include its uptake of water, which is taken to be fast, so they aren't like for like with a nonmetal's. It can take up only the case's own few waters, which it shares with any second metal, so it may still have too few.", {"for": ["OH⁻", "H₃O⁺ (hydrolysis)"], "about": "Water's own path also runs in such a bath, so a barrier above water's doesn't mean that this etchant slows the step."}, {"for": ["HF with H₃O⁺", "HCl"], "about": "The etchant's parts start together, and the cost of bringing them together from a dilute bath is left out."}], "members": [{"member": "OH⁻", "note": "Hydrolysis. The cluster's form has OH(Ga) and OH(Ga)(Ga) in place of the named form's O(Ga)(Ga) and OH₂(Ga), since none was found that is clearly lower by ωB97M-V.", "ωB97M-V": 22.8, "PBE0-D3(BJ)": 25.6, "r²SCAN-D4": 20.6, "LC-ωPBE-D3(BJ)": 25.5, "ωB97M-V in C-PCM": 20.8}, {"member": "H₃O⁺ (hydrolysis)", "note": "Hydrolysis. The cluster's form has OH(Ga) and OH(Ga)(Ga) in place of the named form's O(Ga)(Ga) and OH₂(Ga), since none was found that is clearly lower by ωB97M-V.", "ωB97M-V": 54.6, "PBE0-D3(BJ)": 46.3, "r²SCAN-D4": 48.7, "LC-ωPBE-D3(BJ)": 51.5, "ωB97M-V in C-PCM": 66.3}, {"member": "HF", "note": "Binding first. The cluster's form has OH(Ga) and OH(Ga)(Ga) in place of the named form's O(Ga)(Ga) and OH₂(Ga), since none was found that is clearly lower by ωB97M-V.", "ωB97M-V": 41.3, "PBE0-D3(BJ)": 33.3, "r²SCAN-D4": 35.8, "LC-ωPBE-D3(BJ)": 37.8, "ωB97M-V in C-PCM": 41.6}, {"member": "F⁻", "note": "Binding first. The cluster's form has OH(Ga) and OH(Ga)(Ga) in place of the named form's O(Ga)(Ga) and OH₂(Ga), since none was found that is clearly lower by ωB97M-V.", "ωB97M-V": 27.1, "PBE0-D3(BJ)": 19.8, "r²SCAN-D4": 23.8, "LC-ωPBE-D3(BJ)": 24.9, "ωB97M-V in C-PCM": 19.2}, {"member": "HF₂⁻", "note": "Binding first. The cluster's form has OH(Ga) and OH(Ga)(Ga) in place of the named form's O(Ga)(Ga) and OH₂(Ga), since none was found that is clearly lower by ωB97M-V.", "ωB97M-V": 37.8, "PBE0-D3(BJ)": 31.4, "r²SCAN-D4": 32.1, "LC-ωPBE-D3(BJ)": 35.9, "ωB97M-V in C-PCM": 36.1}, {"member": "HF with H₃O⁺", "note": "Binding first. Its zero leaves out the coming together of HF and H₃O⁺ from a dilute bath, whose free energy is +21 kJ/mol by ωB97M-V at 1 mol/L, from three waters round each. The cluster's form has OH(Ga) and OH(Ga)(Ga) in place of the named form's O(Ga)(Ga) and OH₂(Ga), since none was found that is clearly lower by ωB97M-V.", "ωB97M-V": 37.3, "PBE0-D3(BJ)": 31.6, "r²SCAN-D4": 30.8, "LC-ωPBE-D3(BJ)": 32.4, "ωB97M-V in C-PCM": 51.0}, {"member": "H₃PO₄", "note": "Binding first. The cluster's form has OH(Ga) and OH(Ga)(Ga) in place of the named form's O(Ga)(Ga) and OH₂(Ga), since none was found that is clearly lower by ωB97M-V.", "ωB97M-V": 57.3, "PBE0-D3(BJ)": 48.6, "r²SCAN-D4": 52.1, "LC-ωPBE-D3(BJ)": 53.4, "ωB97M-V in C-PCM": 65.4}, {"member": "HCl", "note": "Binding first. Its zero leaves out the coming together of Cl⁻ and H₃O⁺ from a dilute bath, whose free energy is +22 kJ/mol by ωB97M-V at 1 mol/L, from three waters round each. The cluster's form has OH(Ga) and OH(Ga)(Ga) in place of the named form's O(Ga)(Ga) and OH₂(Ga), since none was found that is clearly lower by ωB97M-V.", "ωB97M-V": 42.4, "PBE0-D3(BJ)": 46.5, "r²SCAN-D4": 39.1, "LC-ωPBE-D3(BJ)": 47.1, "ωB97M-V in C-PCM": 51.4}, {"member": "H₂O₂, keeping its O–O bond", "note": "Binding first. The cluster's form has OH(Ga) and OH(Ga)(Ga) in place of the named form's O(Ga)(Ga) and OH₂(Ga), since none was found that is clearly lower by ωB97M-V.", "ωB97M-V": 40.5, "PBE0-D3(BJ)": 34.5, "r²SCAN-D4": 35.3, "LC-ωPBE-D3(BJ)": 37.9, "ωB97M-V in C-PCM": 43.4}], "agreement": {"margin": 4.0, "all methods": {"on_each_member's_sign": {"agree": 9, "disagree": 0}, "on_each_pair's_order": {"agree": 23, "disagree": 3, "too_close_to_tell": 10}}, "PBE0-D3(BJ) against ωB97M-V": {"on_each_member's_sign": {"agree": 9, "disagree": 0}, "on_each_pair's_order": {"agree": 24, "disagree": 1, "too_close_to_tell": 11}, "mean_difference": -4.83, "mean_absolute_difference_as_percent_of_the_mean_size": 15.9, "mean_absolute_difference_in_changes_between_members_as_percent_of_their_mean_size": 38.6}, "r²SCAN-D4 against ωB97M-V": {"on_each_member's_sign": {"agree": 9, "disagree": 0}, "on_each_pair's_order": {"agree": 26, "disagree": 0, "too_close_to_tell": 10}, "mean_difference": -4.76, "mean_absolute_difference_as_percent_of_the_mean_size": 11.9, "mean_absolute_difference_in_changes_between_members_as_percent_of_their_mean_size": 12.9}, "LC-ωPBE-D3(BJ) against ωB97M-V": {"on_each_member's_sign": {"agree": 9, "disagree": 0}, "on_each_pair's_order": {"agree": 26, "disagree": 0, "too_close_to_tell": 10}, "mean_difference": -1.63, "mean_absolute_difference_as_percent_of_the_mean_size": 8.2, "mean_absolute_difference_in_changes_between_members_as_percent_of_their_mean_size": 26.6}, "ωB97M-V in C-PCM against ωB97M-V": {"on_each_member's_sign": {"agree": 9, "disagree": 0}, "on_each_pair's_order": {"agree": 25, "disagree": 0, "too_close_to_tell": 11}, "mean_difference": 3.79, "mean_absolute_difference_as_percent_of_the_mean_size": 15.9, "mean_absolute_difference_in_changes_between_members_as_percent_of_their_mean_size": 66.9}}}, {"quantity": "the path's highest free energy above the separate reactants at 25 °C, in kJ/mol", "methods_and_checks": ["Each cluster is a free molecule, whose name gives the bond that breaks after a dash, or as atoms 1 and 2 of its SMILES, and one step's rate isn't a film's etch rate. The functionals' values are def2-TZVPD single points by PySCF 2.15.1, in SMD water unless another continuum is named, on B3LYP-D4's structures, which a learned potential proposed, and with B3LYP-D4's vibrations. Any CCSD(T) is Psi4 1.11's DLPNO, with MP2's correction to the basis limit and ωB97M-V's solvation. The separate reactants are the cluster alone, and the etchant with its waters, each at 1 mol/L but for water, which is pure. Every method's barrier is along the path whose top is the lowest found by ωB97M-V, though it may start from a minimum beside that path, and every method's highest free energy is on that same path, which needn't be the lowest by the other methods. These calculations missed their check against measurements. ωB97M-V's barriers are 13 kJ/mol (17%) off on average for molecules in water, and order 49 of 53 clearly different pairs rightly, but its differences are about as far off as the measured ones are large. Against films' etch rates it's 27 kJ/mol (30%) off for Si, Ge and their compounds, and 44 (54%) too low for metals' oxides. It orders only 24 of 35 clear pairs of films rightly, and wrongly makes nitride faster than silica in dilute HF, and Ge slower than Si in H₂O₂.", "A metal starts with at most four neighbours here, fewer than it has in many solids, and so may react far more easily than its film. Its levels include its uptake of water, which is taken to be fast, so they aren't like for like with a nonmetal's. It can take up only the case's own few waters, which it shares with any second metal, so it may still have too few.", {"for": ["OH⁻", "H₃O⁺ (hydrolysis)"], "about": "Water's own path also runs in such a bath, so a barrier above water's doesn't mean that this etchant slows the step."}, {"for": ["HF with H₃O⁺", "HCl"], "about": "The etchant's parts start together, and the cost of bringing them together from a dilute bath is left out."}], "members": [{"member": "OH⁻", "ωB97M-V": -36.6, "PBE0-D3(BJ)": -33.4, "r²SCAN-D4": -44.3, "LC-ωPBE-D3(BJ)": -26.2, "ωB97M-V in C-PCM": -62.9}, {"member": "H₃O⁺ (hydrolysis)", "ωB97M-V": 16.1, "PBE0-D3(BJ)": 19.7, "r²SCAN-D4": 5.3, "LC-ωPBE-D3(BJ)": 25.4, "ωB97M-V in C-PCM": 16.3}, {"member": "HF", "ωB97M-V": 4.5, "PBE0-D3(BJ)": 11.7, "r²SCAN-D4": -6.5, "LC-ωPBE-D3(BJ)": 14.2, "ωB97M-V in C-PCM": -5.7}, {"member": "F⁻", "ωB97M-V": 5.3, "PBE0-D3(BJ)": 4.6, "r²SCAN-D4": -7.5, "LC-ωPBE-D3(BJ)": 15.7, "ωB97M-V in C-PCM": -16.3}, {"member": "HF₂⁻", "ωB97M-V": 13.5, "PBE0-D3(BJ)": 24.2, "r²SCAN-D4": -5.1, "LC-ωPBE-D3(BJ)": 27.1, "ωB97M-V in C-PCM": -3.6}, {"member": "HF with H₃O⁺", "ωB97M-V": -43.1, "PBE0-D3(BJ)": -24.3, "r²SCAN-D4": -48.2, "LC-ωPBE-D3(BJ)": -28.0, "ωB97M-V in C-PCM": -41.6}, {"member": "H₃PO₄", "ωB97M-V": -11.7, "PBE0-D3(BJ)": -11.1, "r²SCAN-D4": -26.6, "LC-ωPBE-D3(BJ)": -8.1, "ωB97M-V in C-PCM": -22.2}, {"member": "HCl", "ωB97M-V": -20.0, "PBE0-D3(BJ)": -2.7, "r²SCAN-D4": -23.7, "LC-ωPBE-D3(BJ)": -5.4, "ωB97M-V in C-PCM": -33.5}, {"member": "H₂O₂, keeping its O–O bond", "ωB97M-V": 23.1, "PBE0-D3(BJ)": 25.4, "r²SCAN-D4": 5.1, "LC-ωPBE-D3(BJ)": 30.3, "ωB97M-V in C-PCM": 12.6}], "agreement": {"margin": 4.0, "all methods": {"on_each_member's_sign": {"agree": 5, "disagree": 3, "too_close_to_tell": 1}, "on_each_pair's_order": {"agree": 28, "disagree": 3, "too_close_to_tell": 5}}, "PBE0-D3(BJ) against ωB97M-V": {"on_each_member's_sign": {"agree": 8, "disagree": 0, "too_close_to_tell": 1}, "on_each_pair's_order": {"agree": 31, "disagree": 2, "too_close_to_tell": 3}, "mean_difference": 7.0, "mean_absolute_difference_as_percent_of_the_mean_size": 37.0, "mean_absolute_difference_in_changes_between_members_as_percent_of_their_mean_size": 29.4}, "r²SCAN-D4 against ωB97M-V": {"on_each_member's_sign": {"agree": 6, "disagree": 3}, "on_each_pair's_order": {"agree": 29, "disagree": 0, "too_close_to_tell": 7}, "mean_difference": -11.4, "mean_absolute_difference_as_percent_of_the_mean_size": 59.0, "mean_absolute_difference_in_changes_between_members_as_percent_of_their_mean_size": 22.6}, "LC-ωPBE-D3(BJ) against ωB97M-V": {"on_each_member's_sign": {"agree": 9, "disagree": 0}, "on_each_pair's_order": {"agree": 31, "disagree": 0, "too_close_to_tell": 5}, "mean_difference": 10.4, "mean_absolute_difference_as_percent_of_the_mean_size": 54.0, "mean_absolute_difference_in_changes_between_members_as_percent_of_their_mean_size": 15.3}, "ωB97M-V in C-PCM against ωB97M-V": {"on_each_member's_sign": {"agree": 6, "disagree": 2, "too_close_to_tell": 1}, "on_each_pair's_order": {"agree": 31, "disagree": 1, "too_close_to_tell": 4}, "mean_difference": -12.0, "mean_absolute_difference_as_percent_of_the_mean_size": 64.1, "mean_absolute_difference_in_changes_between_members_as_percent_of_their_mean_size": 38.2}}}]}